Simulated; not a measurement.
{"formula": "NbFeRuZn", "space_group": "I-4m2", "property": "Bader charges", "method": {"name": "r²SCAN, with Bader's analysis of the density", "program": "our DFT code", "known_error": "In our tests on over 100 crystals, our DFT code's and VASP's mean charges of an element differed by 0.01 e in the median, and by about 0.3 e at most, in perchlorates, where our DFT code's match a calculation with all the electrons."}, "notes": ["A Bader charge is not an oxidation state: in a salt it's usually smaller, and in an alloy it also counts how the atoms share the space.", "Our own script averages the atoms' charges, and gives any maximum of the density on a bond between two like atoms of a non-metal or metalloid to those atoms.", "Electrons between the atoms, as in an electride, count as an atom's unless the density has a maximum there.", "The remaining notes are on the crystal's structure and ground state.", "r²SCAN puts the magnetic metals Cr, Fe and Co too low in energy beside many of their compounds, so one that has been made can seem unstable, most of all where that element is among its competing phases.", "r²SCAN can give a metal moments that are too large, or that the real one lacks, and can choose the wrong order."], "structure": {"cell": {"a": 4.382, "c": 5.911}, "sites": [["Nb", "2a", 0, 0, 0], ["Fe", "2c", 0, 0.5, 0.25], ["Ru", "2d", 0, 0.5, 0.75], ["Zn", "2b", 0, 0, 0.5]], "relaxed_in": "r²SCAN", "starting_structure": "a calculated one from the Open Quantum Materials Database"}, "values": {"mean_charges_e": {"Nb": 1.01, "Fe": -0.03, "Ru": -1.0, "Zn": 0.03}, "mean_basin_volumes_Å3": {"Nb": 13.6, "Fe": 12.8, "Ru": 18.1, "Zn": 12.2}}, "ground_state": {"method": "r²SCAN", "program": "our DFT code", "energy_above_hull_meV_per_atom": 122, "magnetic_order": "antiferromagnetic"}, "notes_on_the_results": {"notes": ["The remaining notes are on the crystal's structure and ground state.", "The crystal's relaxation began in space group F-43m with 4 atoms in the primitive cell, and didn't keep that symmetry."]}, "run_times": {"this_property": ["Our DFT code, r²SCAN single point with Bader charges (8 atoms, 768 k-points, spin-polarised): 2.6 min on 4 vCPUs (Intel Xeon)."]}}